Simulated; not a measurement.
{"formula": "Lu2Si2O7", "space_group": "C2/m", "property": "a calculation that gave no result", "of": {"calculation": "a search for hops corrected by DFT", "settings": {"ion": "Lu", "by": "interstitial", "directions": 1}}, "method": {"name": "a search for hops corrected by DFT, for the crystal as relaxed in r²SCAN", "program": "UPET 0.3.1, and the DFT code"}, "notes": ["The remaining notes are on the crystal's structure and ground state.", "The gap in r²SCAN is typically 20 to 30% too narrow, by our tests."], "structure": {"cell": {"a": 6.758, "b": 8.831, "c": 4.727, "beta": 102.09}, "sites": [["Lu", "4g", 0, 0.3076, 0], ["Si", "4i", 0.22, 0, 0.4113], ["O", "2c", 0, 0, 0.5], ["O", "4i", 0.3846, 0, 0.7153], ["O", "8j", 0.2362, 0.1515, 0.2197]], "relaxed_in": "r²SCAN", "starting_structure": "a measured one from the Crystallography Open Database"}, "ground_state": {"method": "r²SCAN", "program": "dft", "energy_above_hull_meV_per_atom": 0, "magnetic_order": "none"}, "notes_on_the_results": {"notes": ["No barrier is given for interstitial Lu, since DFT didn't settle the saddle in 10 steps from the learned potential's structure. The search ran in the learned potential PET-MAD, in a supercell of 55 atoms that repeats every 8.8 Å, with the crystal's lattice held. The interstitial is made by adding Lu³⁺, against a uniform background charge. A real interstitial may take a lower charge than that. As the potential relaxes it in this supercell, without DFT, the interstitial is at (0.50, 0.22, 0.50), with 7 O at 2.34 to 2.59 Å and 4 Si at 2.94 to 3.06 Å. Energies are counted from the interstitial's lowest form, and the potential's values, in the same supercell, are in brackets. Those, and the lengths of the hops, come from structures that the potential relaxed and DFT didn't. The hop calculated in r²SCAN is one in which 2 atoms move together, by 2.38 and 2.37 Å, with its saddle at 0.58 eV (0.30). DFT's steps broke off before they had settled the saddle at 0.58 eV, so that energy is only the last step's, and is no result. The potential's own energies, on structures that it relaxed and DFT didn't, give 0.30 eV in this supercell. Taken as they stand, DFT's give a path along c at 0.58 eV. That figure comes from a run that broke down, so it is no result. The potential's own figures are also in doubt, since the top of a hop that may decide the barrier changes from 0.30 to 0.00 eV between supercells of 55 and 275 atoms. Within one search, any second potential only recalculates the energies, with no atom moved, and its figures aren't given here."]}, "run_times": {"this_calculation": ["The learned potential PET-MAD, relaxations and nudged elastic bands for an interstitial's hops (56 atoms, at least 4 paths, minima and saddles relaxed again with 276 atoms): 31 min on 16 vCPUs (AMD EPYC).", "The learned potential PET-MAD, finite-difference Hessian to precondition DFT's steps, 2 runs (56 atoms): 32 to 40 s each on 4 vCPUs (Intel Xeon).", "r²SCAN single point, 20 runs (56 atoms, 1 k-point, charged cell): 8 to 16 s each on 4 vCPUs (AMD EPYC), summing to 4.4 min.", "Together these used 8.6 vCPU-hours."]}}